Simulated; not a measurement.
{"formula": "Na2CrV2Se6", "space_group": "C2/m", "property": "magnetic ground state among collinear orders", "method": {"name": "r²SCAN", "program": "dft", "known_error": "On metals of V to Ni other than oxides and halides in our tests, it told rightly whether a magnet has a net moment or is an antiferromagnet in 82 of 96, made strong magnets' net moments 14% too large on average, and gave moments to 13 of 22 that have no magnetic order. Its competing phases and elements may have used any of our builds. Put on one zero, their energies agreed within 0.13 meV per atom in nine of ten, but about one magnetic run in fifty ended in another state."}, "notes": ["The moments are spins alone, and a site's is that within a sphere whose radius is about 0.4 of its atom's shortest bond.", "A label such as Se1 counts that element's sites, in the structure's order.", "The polarisation is averaged over about 0.1 eV.", "Moments that are too large can reverse the polarisation's sign, as they do in iron.", "In our tests r²SCAN made most magnetic metals' net moments too large, a few by over half. A weak moment can be several times too large, and even a large one may not be real.", "Without a U, r²SCAN can turn an insulating sulfide or selenide with moments into a metal, as r²SCAN did GaV₄S₈ in our tests, though most such metals had no gap in HSE06 either."], "caution": "Some of these results are doubtful; see the notes after them.", "values": {"magnetic_order": "ferromagnetic", "kind_of_order_is_decided_in_this_method": false, "net_moment_μB_per_formula_unit": 6.01, "magnetisation_T": 0.29, "site_moments_μB": {"Cr": 2.91, "V": 1.69, "Se1": -0.12, "Se2": -0.15}, "spin_polarisation_at_fermi_level_percent": 95, "list_of_orders": [{"order": "parallel spins", "energy_meV_per_magnetic_atom": 0}, {"order": "spins opposed in none of the V–V pairs at 3.49 Å, none of the Cr–V pairs at 3.54 Å and all of the V–V pairs at 7.24 Å", "energy_meV_per_magnetic_atom": 1.7}, {"order": "Cr opposed to V (spins opposed in none of the V–V pairs at 3.49 Å, all of the Cr–V pairs at 3.54 Å and none of the V–V pairs at 7.24 Å)", "energy_meV_per_magnetic_atom": 23}, {"order": "spins opposed in all of the V–V pairs at 3.49 Å, all of the Cr–V pairs at 3.54 Å and none of the V–V pairs at 7.24 Å", "energy_meV_per_magnetic_atom": 56}]}, "structure": {"cell": {"a": 6.238, "b": 11.034, "c": 7.382, "beta": 108.02}, "sites": [["Na", "4g", 0, 0.1591, 0], ["Cr", "2c", 0, 0, 0.5], ["V", "4h", 0, 0.3212, 0.5], ["Se", "4i", 0.2662, 0, 0.3054], ["Se", "8j", 0.2434, 0.1629, 0.71]], "relaxed_in": "r²SCAN", "starting_structure": "a calculated one, made by putting other elements into a structure from the Materials Project or the Crystallography Open Database and relaxing it with the learned potential PET-OMat"}, "ground_state": {"method": "r²SCAN", "program": "dft", "energy_above_hull_meV_per_atom": 28}, "notes_on_the_results": {"notes": ["By their coarse meshes of k-points, the list's energies can be several meV off.", "The magnetic order is undecided, since the lowest states are too close to rank with confidence. One of them has opposed spins and no net moment, and the values are for another.", "This is the lowest state found from 15 collinear starts. The list's distances and energies, per Cr or V atom, are from rougher runs with fewer k-points, on the structure relaxed from parallel spins. With the full k-points, and relaxed only where that promised a gain, the best other state lies 1.7 meV per Cr or V atom higher. The list leaves out further states, from +23 up.", "The minority spin has a gap of 1.16 eV, with the Fermi level within 0.05 eV of its lower edge."]}}